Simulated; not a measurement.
{"formula": "TiZn", "space_group": "P4/mmm", "property": "magnetic ground state among collinear orders", "method": {"name": "r²SCAN", "program": "dft", "known_error": "On metals with no moment on V to Ni or in an f shell in our tests, it told rightly whether a magnet has a net moment or is an antiferromagnet in 4 of 7, gave moments to 7 of 18 that have no magnetic order, and made weak magnets' moments several times too large. Its competing phases and elements may have used any of our builds. Put on one zero, their energies agreed within 0.13 meV per atom in nine of ten, but about one magnetic run in fifty ended in another state."}, "notes": ["The moments are spins alone, and a site's is that within a sphere whose radius is about 0.4 of its atom's shortest bond.", "r²SCAN can give a metal moments that are too large, or that the real one lacks, and can choose the wrong order."], "caution": "Some of these results are doubtful; see the notes after them.", "structure": {"cell": {"a": 2.822, "c": 3.858}, "sites": [["Ti", "1a", 0, 0, 0], ["Zn", "1d", 0.5, 0.5, 0.5]], "relaxed_in": "r²SCAN", "starting_structure": "a calculated one from the Open Quantum Materials Database"}, "values": {"magnetic_order": "antiferromagnetic", "kind_of_order_is_decided_in_this_method": true, "net_moment_μB_per_formula_unit": 0.0, "site_moments_μB": {"Ti": [0.76, -0.76]}, "list_of_orders": [{"order": "the ground state's order (spins opposed in none of the Ti–Ti pairs at 2.81 Å and all at 3.88 Å)", "energy_meV_per_magnetic_atom": -5.8}, {"order": "spins opposed in none of the Ti–Ti pairs at 2.81 Å and half at 3.88 Å", "energy_meV_per_magnetic_atom": -5.4}, {"order": "parallel spins", "energy_meV_per_magnetic_atom": 0}, {"order": "spins opposed in 1/4 of the Ti–Ti pairs at 2.81 Å and all at 3.88 Å", "energy_meV_per_magnetic_atom": 3.7}]}, "ground_state": {"method": "r²SCAN", "program": "dft", "energy_above_hull_meV_per_atom": 0}, "notes_on_the_results": {"notes": ["By their coarse meshes of k-points, the list's energies can be several meV off.", "Spins are parallel out to 2.82 Å, and opposed in all of the Ti–Ti pairs at 3.86 Å and in none at 3.99 Å. The spins form alternating (001) layers, 3.9 Å apart.", "This is the lowest state found from 11 collinear starts. The list's distances and energies, per Ti, are from rougher runs with fewer k-points, on the structure relaxed from parallel spins. With the two compared states relaxed and with the full k-points, this state lies 6.1 meV per Ti below parallel spins. The list leaves out further states, from +9.4 up."]}}